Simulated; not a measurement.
{"material": "amorphous Si₆₁Y₃₉ oxynitride with 20% N", "nominal_atomic_percent": {"N": 12.43, "O": 49.71, "Si": 23.1, "Y": 14.77}, "how_its_cells_were_made": "The learned potential PET-MAD-S 1.6 cooled 6 melts of about 102 atoms (starting temperature 3900 to 4300 K) at 85 to 94 K/ps, with its pressure corrected to DFT's, to 45% of their starting temperature, and then to 300 K in a few ps. VASP, in r²SCAN+rVV10 without spin, then relaxed each glass's atoms and volume at 0 K. Springs kept the hot anions from pairing. So fast a quench leaves more disorder than a real glass has, and the composition may really crystallise or unmix.", "cell": "Number 3 of 6. One cell's values scatter about the glass's.", "atoms_in_the_cell": {"N": 12, "O": 49, "Si": 23, "Y": 14}, "structure": {"method": "A learned potential's quench, last relaxed in r²SCAN+rVV10 by our DFT code.", "cubic_cell_side_angstrom": 10.786, "positions_angstrom": {"N": [[6.07, 4.61, 1.94], [0.25, 10.44, 9.71], [3.76, 1.38, 5.14], [4.61, 7.66, 8.26], [7.0, 3.52, 8.2], [2.78, 7.8, 6.31], [3.69, 6.72, 0.04], [9.06, 10.78, 6.72], [4.73, 2.3, 9.31], [10.49, 4.22, 7.64], [0.67, 4.86, 10.19], [2.1, 8.39, 9.16]], "O": [[5.83, 0.19, 4.5], [6.75, 9.4, 7.45], [3.83, 0.72, 0.47], [4.64, 3.75, 6.98], [2.7, 0.38, 8.96], [3.57, 10.65, 2.94], [1.13, 10.01, 7.16], [8.87, 8.7, 8.55], [5.35, 5.39, 9.43], [2.5, 5.3, 2.12], [0.99, 9.46, 2.99], [0.31, 3.68, 1.71], [7.7, 6.3, 8.24], [6.38, 7.49, 2.25], [8.7, 9.15, 4.28], [2.11, 5.9, 8.22], [3.11, 7.68, 3.72], [10.35, 6.8, 8.52], [4.41, 10.0, 6.69], [9.91, 0.93, 2.87], [8.49, 7.57, 0.83], [2.59, 3.1, 0.55], [1.97, 5.61, 4.77], [1.38, 3.1, 5.79], [4.92, 2.14, 2.68], [8.01, 0.46, 9.08], [5.06, 10.25, 9.24], [8.89, 2.48, 5.47], [9.67, 6.83, 3.6], [7.03, 2.31, 0.97], [3.0, 9.15, 0.9], [6.21, 7.82, 10.43], [7.23, 4.73, 5.21], [4.5, 5.82, 5.04], [9.85, 9.9, 1.2], [2.19, 2.96, 3.24], [8.95, 7.35, 6.19], [7.19, 2.54, 3.61], [0.4, 0.55, 5.13], [1.4, 0.57, 1.44], [7.06, 9.91, 1.08], [8.86, 4.81, 0.58], [5.97, 1.39, 6.93], [0.19, 1.61, 7.59], [1.08, 7.49, 0.79], [0.39, 8.19, 5.06], [9.23, 4.14, 3.54], [2.07, 3.04, 8.42], [9.8, 2.58, 10.41]], "Si": [[4.98, 0.56, 5.96], [0.44, 5.39, 8.62], [3.12, 6.72, 5.09], [0.91, 3.11, 7.31], [10.73, 0.27, 6.64], [6.28, 2.98, 2.27], [7.04, 8.32, 0.99], [4.18, 0.77, 9.66], [1.52, 9.97, 8.79], [9.61, 7.94, 4.81], [5.02, 6.96, 9.8], [2.46, 7.88, 0.03], [8.92, 7.2, 7.79], [0.1, 10.54, 2.22], [5.21, 9.27, 7.95], [2.91, 10.64, 1.45], [10.28, 4.07, 0.28], [1.99, 3.8, 1.86], [5.55, 2.71, 7.9], [4.51, 0.97, 3.69], [8.16, 10.08, 7.97], [2.82, 7.42, 7.9], [8.1, 3.59, 4.54]], "Y": [[0.11, 2.66, 3.99], [3.22, 4.38, 9.7], [8.4, 0.66, 0.43], [8.11, 5.91, 2.39], [4.54, 6.29, 2.34], [8.26, 0.35, 4.52], [2.07, 9.59, 5.0], [1.09, 1.7, 10.09], [1.05, 6.99, 3.05], [8.8, 2.41, 7.77], [6.95, 4.14, 10.36], [3.32, 3.73, 5.1], [10.22, 8.4, 10.43], [6.17, 5.43, 6.95]]}}, "density": {"method": "The volume that VASP's r²SCAN+rVV10 gave after the learned potential's quench.", "known_error": "It was 4% from the measured density (root mean square) in 45 oxide glasses and dense films.", "g_per_cm3": 3.76}, "thermal_conductivity": {"method": "Calculated by the harmonic theory of Allen and Feldman, in r²SCAN+rVV10 without spin, by our plane-wave PAW DFT code. That relaxed the cell's atoms again at its volume, to 0.003 eV/Å, and found its force constants by perturbation theory, at 500 eV and Γ. They were interpolated to 4×4×4 wavevectors, with the long-ranged forces of the Born charges. A mode's diffusivity sums its couplings to the others by the heat flux, and we gave that sum's delta function a Gaussian's standard deviation of 1.4 meV, which is four spacings of the lower half of the modes. The modes have Bose–Einstein statistics, and the structure is frozen at every temperature. Anharmonicity, the long free paths of sound waves, any electrons' heat and a film's interfaces are left out.", "known_error": "It usually reads low, and it failed its check on films. For about 55 bulk oxide glasses at room temperature, it gave a median 0.8 of the measured value, and 0.65 to 1.1 for eight in ten. About a quarter of those were measured as diffusivities, which we multiplied by our own heat capacities. For 19 oxide and nitride films the median was 0.8 too, but that range was 0.5 to 1.6, and it predicted the changes between one laboratory's films no better than assuming none. In–Zn and In–Ga–Zn oxides read 0.45 to 0.75, and no oxide of Hf or Zr could be checked. Other temperatures are nearly unchecked, and the cold values can be much lower still, as Si₃N₄'s was at 100 K.", "at_300_k_w_per_m_k": 0.787, "along_x_y_and_z_at_300_k_w_per_m_k": [0.757, 0.807, 0.799], "by_temperature_w_per_m_k": {"100 K": 0.404, "150 K": 0.553, "200 K": 0.657, "250 K": 0.732, "300 K": 0.787, "400 K": 0.862, "500 K": 0.908, "600 K": 0.938}}, "dielectric_response": {"method": "Perturbation theory in r²SCAN+rVV10 by our DFT code, on a shifted 2×2×2 mesh, with the ions' part from the harmonic modes at Γ. One soft mode can dominate that part in a cell.", "known_error": "These weren't themselves checked against measurements. In 356 oxide cells both constants were a median 2% above those of a method in VASP, whose static constant erred by about 25% against measured oxides. That one was 1.6 to 1.8 times too high for five of nine films with much La or Zr, and only 0.4 to 0.6 of the four highest measured constants, those of Nb₂O₅, SrTa₂O₆, LaLuO₃ and a bismuth borate.", "electronic_dielectric_constant": 3.3, "static_dielectric_constant": 10.8, "mean_born_charges_e": {"N": -2.31, "O": -1.99, "Si": 3.19, "Y": 3.7}}, "run_times": ["r²SCAN+rVV10 relaxation, perturbation theory with a field and Allen–Feldman sums in our DFT code (98 atoms): 426 s on 16 vCPUs (AMD EPYC)."]}